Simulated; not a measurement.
{"formula": "Y5IrPd2", "space_group": "Pbam", "property": "Bader charges", "method": {"name": "r²SCAN, with Bader's analysis of the density", "program": "our DFT code", "known_error": "In our tests on over 100 crystals, our DFT code's and VASP's mean charges of an element differed by 0.01 e in the median, and by about 0.3 e at most, in perchlorates, where our DFT code's match a calculation with all the electrons."}, "notes": ["Sites are numbered by element in the order of the structure's list, and are given only where an element's atoms differ by 0.05 e or more.", "A Bader charge is not an oxidation state: in a salt it's usually smaller, and in an alloy it also counts how the atoms share the space.", "Our own script averages the atoms' charges, and gives any maximum of the density on a bond between two like atoms of a non-metal or metalloid to those atoms.", "Electrons between the atoms, as in an electride, count as an atom's unless the density has a maximum there.", "The values leave out spin–orbit coupling."], "values": {"mean_charges_e": {"Y": 1.5, "Ir": -2.94, "Pd": -2.28}, "charges_of_unlike_sites_e": {"Y1": 1.4, "Y2": 1.57, "Y3": 1.48}, "mean_basin_volumes_Å3": {"Y": 17.9, "Ir": 38.8, "Pd": 36.0}}, "structure": {"cell": {"a": 7.799, "b": 11.981, "c": 4.284}, "sites": [["Y", "2a", 0, 0, 0], ["Y", "4g", 0.1615, 0.2992, 0], ["Y", "4h", 0.1773, 0.5881, 0.5], ["Ir", "2c", 0, 0.5, 0], ["Pd", "4h", 0.0458, 0.8301, 0.5]], "relaxed_in": "r²SCAN", "starting_structure": "a calculated one from the Alexandria database"}, "ground_state": {"method": "r²SCAN", "program": "our DFT code", "energy_above_hull_meV_per_atom": 38, "magnetic_order": "none"}, "run_times": {"this_property": ["Our DFT code, r²SCAN single point with Bader charges (16 atoms, 240 k-points): 18 s on 16 vCPUs (AMD EPYC)."]}}